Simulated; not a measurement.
{"property": "migration barrier of a dopant or an impurity", "host": "LaAlO3", "host_structure": "rhombohedral", "guest": "K", "defect": "interstitial K", "charge": 1, "unpaired_electrons": 0, "choice_of_charge": "Only this charge was tried. It needn't be the stable one at a given Fermi level.", "definition": "The highest point of the lowest path that was found on which the guest can travel without end in at least one direction, counted from the defect's lowest form (a form is a relaxed local minimum), at a fixed charge and spin. As for diffusion in equilibrium, the path needn't pass through that form, though a guest that starts there has to get out of it first. The guest may take a host atom's site while that atom stays beside it (within 3.3 Å for the lowest form, unless the path has a lower one, and about 4.7 Å on the way, or 0.3 Å more in the larger cell). It leaves out the energy to form the defect, and any trapping at others.", "method": "Plane-wave PAW DFT in our DFT code, on the host's r²SCAN lattice, with the supercell fixed and all atoms free. Forms were relaxed from many starts and joined by climbing-image elastic bands, in r²SCAN at 420 eV, in 80 sites with one mean-value k-point. The search then went on from its low forms and hops in 270 sites with the Γ point. In all it took 53 relaxations and 39 bands in r²SCAN. r²SCAN's barrier is from single points on the deciding structures, at 520 eV with one mean-value k-point. HSE06's adds to each of those the change from r²SCAN to HSE06 in the 80-site cell, where both relaxed the forms and the bands. HSE06 had no search of its own. The barrier has no spin polarisation. Single points at 420 eV, with the searches' k-points, then tested the lowest form and the highest saddle against r²SCAN's triplet and, if that lay under 2.5 eV above, against a start with opposite spins. Warnings about magnetism can come from those. A charged cell has a uniform background, and no correction, which would nearly cancel in a barrier. There is no zero-point, thermal, spin–orbit or added dispersion term.", "known_errors": "Against measured barriers of interstitials, r²SCAN missed 13 in covalent semiconductors, mostly silicon, by 0.11 eV on average (at worst 0.75 too low); 5 of H, Li and He in TiO₂, SnO₂ and In₂O₃ by 0.42 eV on average (at worst 1.15 too low); and 10 loosely measured ones, most in nitrides, by 0.43 eV on average (at worst 1.15 too low). HSE06 did about as well. None was of a halogen or in HfO₂, ZrO₂ or Al₂O₃, and a measured barrier can include trapping or be along a harder direction. The search can miss a lower form or path. A second one, with other random starts and twice the effort, moved 3 of 97 barriers by over 0.1 eV. VASP, on the same structures, came within 0.02 eV of 18 r²SCAN barriers of closed-shell defects in hosts with a gap, on average, and 0.11 at worst.", "migration_barrier_eV": {"r2SCAN": 1.34, "HSE06": 1.26}, "r2SCAN_barrier_is_for_travel": "in all three dimensions, to within about 0.05 eV", "directions": {"about": "These are r²SCAN's as relaxed, and those by extent count from form A. Directions and planes are in the conventional cell, and stand for their equivalents, which together may span more dimensions than one path does. All but the lowest had a lighter search, and so are upper bounds.", "r2SCAN_barriers_by_extent_of_travel_eV": {"within the (0 0 1) plane": 1.33, "in all three dimensions": 1.36}}, "path": {"about": "Structures and energies here are r²SCAN's as relaxed, before the final single points, and energies count from form A. A letter stands for all of a form's copies by symmetry, and a hop may be taken either way. Up to five of the lowest forms are listed, with those on the path. Other atoms than those named may lie well off their sites.", "forms": {"A": {"r2SCAN_energy_eV": 0.0, "is": "K between the sites. Nearest to the guest are 4 O at 2.22 to 2.26 Å, 1 La at 2.42 Å, 1 La at 2.72 Å and 1 O at 2.77 Å."}}, "hops": [{"hop": 1, "between": ["A", "A"], "largest_moves": "K by 0.9 Å", "r2SCAN_energies_along_it_eV": [0.0, 0.08, 0.17, 0.08, 0.0]}, {"hop": 2, "between": ["A", "A"], "largest_moves": "K by 2.0 Å and La by 1.4 Å", "r2SCAN_energies_along_it_eV": [0.0, 0.17, 0.41, 0.86, 1.33, 1.03, 0.43, 0.05, 0.0], "is_the_highest": true}], "a_sequence_of_hops_that_repeats": [1, 2, 1, 2], "at_the_highest_saddle": "Nearest to the guest are 1 O at 2.05 Å, 3 O at 2.36 to 2.42 Å, 1 Al at 2.43 Å and 1 La at 2.45 Å."}, "r2SCAN_as_relaxed_by_sites_in_the_supercell_eV": {"80": 1.49, "270": 1.33, "80, for the larger cell's form and saddle": 1.53}, "structures": {"about": "The cells are the host's r²SCAN ones. The atoms are those within 4.5 Å of the guest, in Å from it, as r²SCAN relaxed them. The saddle needn't lie beside the lowest form.", "space_group": "R-3c (167)", "conventional_cell_ang": [[5.368, 0.0, 0.0], [-2.684, 4.649, 0.0], [0.0, 0.0, 13.11]], "supercell_ang": [[-8.052, -4.649, 13.11], [-8.052, 4.649, -13.11], [0.0, -9.297, -13.11]], "lowest_form": ["K 0.00 0.00 0.00", "O 0.54 1.38 1.65", "O 2.02 0.54 -0.79", "O 0.37 -2.01 -0.93", "O -1.18 -1.13 1.56", "La -1.72 0.98 -1.39", "La 1.90 -1.15 1.57", "O 0.15 2.63 -0.84", "Al 1.73 2.16 0.30", "Al -1.03 0.56 2.54", "Al 1.72 -1.03 -1.95", "Al -1.03 -2.61 0.29", "O 0.27 -0.03 -2.89", "O -2.23 1.42 1.21", "O -2.39 -1.74 -0.84", "O 0.39 -3.24 1.39", "O 0.21 -0.35 3.64", "O 3.00 -1.95 -0.89", "O 3.16 1.56 1.37", "La 1.65 2.09 -2.98", "O -2.46 -0.27 -3.15", "La -1.01 3.63 1.36", "O -3.87 0.58 -0.85", "La -1.01 -2.52 -2.99", "La -3.68 -0.98 1.37", "O -1.24 2.26 -3.22", "O -2.59 3.06 -0.97", "O 1.55 3.76 1.25", "O 2.87 3.03 -0.90", "O -1.00 2.09 3.61", "O 1.56 -2.45 -3.17", "O 3.04 -0.28 -3.04", "O -2.51 -0.06 3.51", "O -1.02 -4.15 -0.77", "O -2.34 -3.42 1.35", "Al -1.03 3.79 -1.97", "Al -1.04 0.56 -4.24", "Al -3.83 2.17 0.30", "Al -3.83 -1.04 -1.97", "La 1.65 -4.10 -0.83", "La 1.67 2.13 3.59", "La -1.04 -2.55 3.55", "La 4.39 0.56 -0.83"], "highest_saddle": ["K 0.00 0.00 0.00", "O -0.56 1.59 -1.16", "O 1.51 -1.58 -0.89", "O -1.16 -1.86 -0.99", "O 1.37 1.40 1.43", "Al 0.13 -1.08 -2.17", "La 0.20 -1.22 2.12", "Al -0.01 2.61 0.29", "O -1.30 1.77 1.45", "O -2.23 -0.78 1.36", "La -2.75 0.81 -0.82", "La 2.89 0.77 -0.77", "O 1.36 0.10 -2.86", "O 2.84 -0.84 1.43", "O -1.27 -0.28 -3.05", "O 1.52 3.01 -0.73", "Al -2.52 -2.35 0.34", "Al -2.54 0.73 2.49", "Al 2.78 -2.38 0.33", "O -1.22 -3.26 1.47", "O 1.44 -3.14 1.55", "Al 2.78 0.72 2.52", "La 0.14 2.35 -3.07", "O -1.14 0.04 3.70", "O -1.29 3.71 -0.49", "O 0.38 -2.46 -3.16", "La 0.12 -3.97 -0.75", "O 1.55 -0.24 3.75", "O -3.85 -1.48 -0.72", "O 0.35 3.91 1.50", "La 0.11 2.30 3.57", "O -3.98 1.36 1.41", "O -2.45 2.31 -2.93"]}, "warnings_in_any_run_including_those_set_aside": {"cutoff_below_recommended": "The cutoff of 420 eV is below the recommended 500 eV.", "neb_end_point": "The last end point has a residual force of 0.0647 eV/Å, so the barrier from this end point is underestimated.", "lost_moment": "An atom or the cell lost its initial magnetic moment."}, "run_times": ["a first look at one charge, with several r²SCAN relaxations side by side, in our DFT code (81 atoms): 130 s on 16 vCPUs (AMD EPYC).", "a stretch of the search, which is many r²SCAN relaxations and elastic bands, in our DFT code, 2 runs (81 to 271 atoms): 2,625 to 5,044 s each on 16 vCPUs (AMD EPYC).", "r²SCAN single point, in our DFT code, 2 runs (81 atoms): 17 to 19 s each on 16 vCPUs (AMD EPYC).", "r²SCAN single point, at the higher cutoff and on the finer mesh, in our DFT code, 4 runs (271 atoms): 84 to 101 s each on 16 vCPUs (AMD EPYC).", "relaxations in r²SCAN and then in HSE06, in our DFT code (81 atoms): 70 s on 16 vCPUs (AMD EPYC).", "elastic bands in r²SCAN and then in HSE06, with their ends' relaxations, in our DFT code, 3 runs (81 atoms): 420 to 477 s each on 16 vCPUs (AMD EPYC).", "HSE06 single point, in our DFT code (81 atoms): 43 s on 16 vCPUs (AMD EPYC).", "r²SCAN single points that test a closed shell against spin-polarised states, in our DFT code, 3 runs (81 to 271 atoms): 41 to 220 s each on 16 vCPUs (AMD EPYC)."]}